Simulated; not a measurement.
{"formula": "ScIr4Sn6", "space_group": "I-42m", "property": "relaxed structure and formation energy", "method": {"name": "r²SCAN", "program": "our DFT code", "known_error": "On alloys and other crystals with few anions or none in our tests, it missed measured formation enthalpies by 0.05 eV per atom and volumes by 1.5% on average. Its competing phases and elements may have used any of our builds. Put on one zero, their energies agreed within 0.13 meV per atom in nine of ten, but about one magnetic run in fifty ended in another state."}, "notes": ["A learned potential took the relaxation's first steps, and DFT finished it. No distortion of lower symmetry was looked for, except any that an order of spins or orbitals brings, so the crystal may be unstable against one.", "The values with spin–orbit coupling rest on a further run, with no atom moved and the spins started along c. All the others leave it out. In our tests on six compounds, our DFT code and VASP differed by 0.01 eV per atom on average in the coupling's effect on the formation energy.", "The hull is built from a list of measured and predicted phases of these elements, in the same method. Most of those were relaxed by a learned potential and then loosely by DFT, which in a few left the potential's cell as it was.", "In our tests the cohesive energies of 22 transition metals missed by 0.4 eV per atom on average, and a compound carries its elements' errors in proportion.", "The states at the Fermi level are averaged over about 0.1 eV.", "A label such as Sn1 counts that element's sites, in the structure's order.", "The formation energy is relative to hcp Sc (ferromagnetic in r²SCAN, unlike the real metal; the moments lower that metal by about 40 meV per Sc atom), fcc Ir and grey Sn.", "Our list of phases has no other structure of this formula, so none was compared.", "r²SCAN puts grey tin, the reference for Sn, about 0.1 eV per atom too far below white tin, the metal (against the real difference in Mehl et al., arXiv:2010.07168). So a metal's formation energy can be about 0.1 eV too high for each Sn atom, as our fit to measured intermetallics also finds, with a wide scatter. That changes its energy above the hull only where elemental Sn is a competing phase."], "caution": "Some of these results are doubtful; see the notes after them.", "structure": {"cell": {"a": 6.935, "c": 9.652}, "sites": [["Sc", "2a", 0, 0, 0], ["Ir", "8i", 0.1905, 0.1905, 0.426], ["Sn", "4c", 0, 0.5, 0], ["Sn", "8i", 0.1567, 0.1567, 0.7078]], "relaxed_in": "r²SCAN", "before_relaxation": {"source": "a calculated one from the Alexandria database", "space_group": "I-42m", "cell": {"a": 6.978, "c": 9.741}, "sites": [["Sc", "2a", 0, 0, 0], ["Ir", "8i", 0.1893, 0.1893, 0.4262], ["Sn", "4c", 0, 0.5, 0], ["Sn", "8i", 0.1577, 0.1577, 0.7087]]}}, "values": {"formation_energy_eV_per_atom": -0.384, "energy_above_hull_meV_per_atom": 87, "cohesive_energy_eV_per_atom": 5.12, "band_gap_eV": 0.0, "states_at_fermi_level_per_eV_per_atom": 0.29, "unenhanced_sommerfeld_coefficient_mJ_per_K2_per_mol_of_atoms": 0.69, "density_g_per_cm3": 10.92, "volume_Å3_per_atom": 21.1, "magnetic_order": "antiferromagnetic", "kind_of_order_is_decided_in_this_method": false, "net_moment_μB_per_formula_unit": 0.0, "formation_energy_with_spin_orbit_eV_per_atom": -0.365, "band_gap_with_spin_orbit_eV": 0.0, "states_at_fermi_level_with_spin_orbit_per_eV_per_atom": 0.28, "dimensions_of_bonding": 3, "is_polar": false, "nearest_neighbours_Å": {"Ir–Sn": 2.58, "Sc–Ir": 3.12}, "neighbours": {"Sc": "4 Ir at 3.12 Å and 12 Sn (4 at 3.21, 4 at 3.47 and 4 at 3.92 Å)", "Ir": "6 Sn (1 at 2.58, 2 at 2.62 and 3 at 2.74 Å), 2 Ir at 3.00 Å and 1 Sc at 3.12 Å", "Sn1": "4 Ir at 2.62 Å, 4 Sn at 3.30 Å and 2 Sc at 3.47 Å", "Sn2": "4 Ir (1 at 2.58 and 3 at 2.74 Å), 3 Sn (1 at 3.07 and 2 at 3.30 Å) and 2 Sc at 3.21 and 3.92 Å [6 more Sn at 3.79 to 3.85 Å]"}, "lowest_mixture_of_other_formulas": [{"formula": "IrSn2", "space_group": "Fm-3m", "share_of_atoms": 0.682, "formation_energy_eV_per_atom": -0.298, "structure_is_from": "the Materials Project"}, {"formula": "Sc2Ir3Sn2", "space_group": "R3m", "share_of_atoms": 0.318, "formation_energy_eV_per_atom": -0.841, "structure_is_by_analogy": true}], "energy_above_that_mixture_meV_per_atom": 87}, "notes_on_the_results": {"notes": ["The magnetic order is undecided, since the lowest states are too close to rank with confidence. DFT often gives a metal weak moments that the real one lacks, so this one's may not be real."]}, "run_times": {"relaxation_and_ground_state": ["The learned potential PET-MAD, first guess at the structure, which DFT may not use (11 atoms): 10 s on 4 vCPUs (Intel Xeon).", "Our DFT code, r²SCAN single point, 5 runs (11 atoms): from 17 s (5×5×5 k-mesh, light settings) to 61 s (144 k-points, spin-polarised, light settings) on 4 vCPUs (Intel Xeon), summing to 3.2 min.", "Our DFT code, r²SCAN single point, 6 runs (spin-polarised): from 15 s (22 atoms, 72 k-points, light settings) to 2.4 min (22 atoms, 108 k-points, light settings) on 16 vCPUs, summing to 6.2 min.", "Our DFT code, r²SCAN relaxation (11 atoms, 192 k-points, spin-polarised, 5 steps): 38 s on 16 vCPUs (Intel Xeon).", "Our DFT code, r²SCAN single point with band energies (22 atoms, 192 k-points, bands at 78 k-points, spin-polarised): 2.0 min on 16 vCPUs (Intel Xeon).", "Our DFT code, r²SCAN single point with density of states (22 atoms, 75 k-points, 600-point k-mesh for the density of states, spin-polarised): 90 s on 16 vCPUs (Intel Xeon).", "Our DFT code, r²SCAN+SOC single point with density of states (22 atoms, 75 k-points, 600-point k-mesh for the density of states): 2.5 min on 16 vCPUs (Intel Xeon).", "Together these used 3.7 vCPU-hours."]}}